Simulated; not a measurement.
{"material": "amorphous SiO₂/largely crystalline HfO₂ with an oxide layer of 75% Ho and 25% Ba", "family": "dipole layers between amorphous silica and largely crystalline hafnia", "design": {"dopant": "Ba", "codopant": "Ho", "share": 75}, "added_cations_1e14_per_cm2": {"Ba": 1.81, "Ho": 5.44}, "method": "Learned potentials made this structure. NEP89 quenched the two films, and PET-MAD relaxed them, and then, with every mass set to 25 u, melted the middle of the stack at 5000 K, held it at 3200 K for 4.5 ps, cooled it to 1400 K in 9 ps and then to 100 K, and relaxed it. r²SCAN in our DFT code at 500 eV (PAW, Γ point, dipole correction) then relaxed it for up to 12 steps, towards 0.12 eV/Å. Atoms tagged 0 stayed where the potentials put them, and those tagged 2 moved as one body. The undoped stacks' and crystalline oxides' values were calculated beforehand in our DFT code, with the same PAW files. A threshold shift is the vacuum step of a blank, which is the same stack with a layer of HfO₂, less this stack's. The learned potential is poor for open 4f shells, so it melted Y in place of Ho, and only the DFT relaxation tells the two apart. There Ho is trivalent, with its 4f electrons held in the core, so their levels are left out of the gap.", "check_against_measurements": "This method missed its check: for six elements, differences between mean shifts were 0.32 V off, where 0.25 was allowed and predicting no change gives 0.44. That supports a large change's direction, and not its size. The other quantities are unchecked. No measured shift was compared for Ba. No measured shift was compared for Ho.", "limits": "There is no silicon channel, gate metal or fixed charge, and the layer was put at the interface by hand. The potentials have no explicit long-range electrostatics. PET-MAD's energies favour large dipoles more than r²SCAN's do, so it probably exaggerates differences between layers. The slab's free faces can set its gap. The melt's height is fixed by an assumed volume for each oxide, which the added thickness mostly repeats.", "note": "This is one small glass. Its step scatters from glass to glass by 0.6 to 1.2 V, depending on the layer, so only the mean of many is a prediction. A state's shares are as our DFT code divides it among the atoms, and another division would give other shares.", "caution": "Some of these results are doubtful; see the notes after them.", "zero_of_the_shifts": "The blank only adds HfO₂ to HfO₂, which should shift nothing, yet its vacuum step lies 0.26 ± 0.05 V from that of the stack with no layer, for an unknown cause. So the zero of these shifts is unsure by about that much, and those from the blank were mostly more negative than the measured ones.", "threshold_shift_of_all_cells_V": {"mean": -0.553, "standard_error": 0.078, "cells": 128, "mean_from_the_stack_with_no_layer": -0.289}, "r2SCAN": {"vacuum_step_hafnia_less_silica_eV": -0.387, "slab_gap_eV": 4.399, "highest_filled_state_shares": {"Si": 0.0, "O": 0.96, "Hf": 0.04, "Ho": 0.0, "Ba": 0.0}, "lowest_empty_state_shares": {"Si": 0.13, "O": 0.68, "Hf": 0.06, "Ho": 0.08, "Ba": 0.05}, "threshold_shift_V": -1.092, "largest_force_left_eV_per_angstrom": 0.353, "dopants": {"Ba": {"effective_coordination_number": 5.14, "oxygen_bond_angstrom": 2.775, "share_of_its_oxygens_on_Si": 0.36, "share_of_its_oxygens_on_Hf": 0.64}, "Ho": {"effective_coordination_number": 5.36, "oxygen_bond_angstrom": 2.229, "share_of_its_oxygens_on_Si": 0.36, "share_of_its_oxygens_on_Hf": 0.64}}, "Si_O_Si_bridges": 44, "oxygens_on_one_Si": 8, "O_O_bonds": 0}, "structure_from_the_learned_potentials": {"cell_angstrom": [10.5, 10.5, 29.0], "elements": "Si O Si O O O O O O Si O O Si O O O Si O O O Si O O O Si O O O O O Si O Si Si Si Si Si Si O O O O O Si Si O O O Si O O Si O Si Si O O Si O Si O O O O Si O O O O O Si O O Hf O O O O O O O O Hf Hf O Hf O O Hf O O O O O O O O O Hf Hf Hf Hf Hf Hf Hf O Hf O O O O O Hf Hf Hf Hf O O O Hf O O O Hf O O O Hf O O O O O Hf Hf O O O O Hf O Hf O O O O O O O Ho O Ba Ho O Ho Ho Ba O O Ho O O Ho", "tags": "0010100110000100011111110000010100001110001101101101011001100100011011102112212211121121212121122212121112211112112122112222112222121221121212211111111111111111111", "positions_angstrom": [[4.132, 8.754, 5.765], [2.688, 8.373, 5.063], [8.795, 10.27, 12.558], [7.721, 10.191, 6.126], [9.301, 6.557, 12.487], [3.812, 10.216, 6.373], [1.936, 1.716, 5.884], [3.917, 2.606, 10.131], [5.666, 9.627, 10.656], [5.612, 3.394, 6.477], [0.353, 2.418, 7.973], [10.269, 0.332, 6.48], [8.254, 7.881, 8.301], [9.112, 2.877, 10.124], [8.756, 3.938, 7.736], [3.432, 5.638, 8.183], [9.342, 2.672, 8.567], [10.364, 0.075, 12.057], [0.047, 4.7, 11.15], [6.23, 1.567, 9.9], [1.409, 5.528, 11.333], [6.005, 4.176, 10.496], [8.029, 4.103, 12.212], [1.533, 6.349, 9.938], [0.407, 1.832, 6.435], [3.043, 1.366, 8.153], [9.001, 9.326, 8.283], [4.945, 4.82, 6.054], [0.233, 7.231, 5.385], [0.313, 6.933, 18.165], [9.237, 6.753, 5.823], [3.605, 7.94, 9.516], [8.638, 3.799, 6.109], [2.546, 6.866, 8.808], [3.883, 5.871, 6.628], [1.753, 7.31, 5.911], [10.483, 6.49, 13.676], [6.184, 0.594, 11.228], [3.249, 10.408, 10.347], [9.83, 2.774, 5.608], [2.514, 5.866, 5.733], [5.71, 3.415, 8.081], [10.159, 2.561, 12.507], [0.787, 1.422, 12.03], [7.04, 8.724, 5.907], [5.426, 4.678, 12.947], [1.968, 1.707, 13.094], [8.46, 1.379, 8.089], [5.479, 2.943, 9.593], [7.722, 0.688, 11.759], [4.424, 7.41, 6.653], [8.241, 7.316, 11.505], [5.634, 8.903, 5.103], [6.59, 4.851, 11.854], [9.427, 3.611, 11.517], [9.16, 6.843, 7.446], [8.917, 5.226, 5.396], [2.872, 1.35, 9.754], [8.301, 7.359, 9.855], [3.354, 1.25, 6.584], [6.888, 8.104, 7.429], [6.851, 6.456, 11.735], [7.098, 3.296, 5.812], [4.581, 2.198, 6.073], [8.854, 0.055, 7.239], [1.466, 1.7, 10.535], [5.218, 1.213, 12.366], [1.863, 7.658, 7.53], [8.298, 8.802, 12.076], [2.752, 4.734, 11.742], [4.109, 9.035, 10.65], [8.114, 7.74, 5.16], [9.132, 1.517, 23.882], [6.665, 1.499, 18.4], [8.054, 6.557, 18.27], [6.323, 1.514, 23.933], [9.133, 5.019, 23.88], [8.06, 8.547, 20.187], [1.393, 3.266, 22.121], [3.889, 8.515, 23.884], [5.173, 8.578, 19.951], [10.444, 4.863, 19.722], [4.528, 6.513, 16.538], [10.428, 10.264, 23.509], [5.426, 3.323, 18.34], [4.144, 3.251, 19.93], [3.884, 1.522, 23.878], [3.416, 4.755, 17.115], [7.761, 1.516, 22.41], [8.045, 10.41, 18.091], [3.924, 6.765, 21.924], [5.51, 6.557, 18.393], [9.139, 8.517, 23.883], [5.653, 8.182, 16.356], [2.799, 1.646, 20.161], [3.88, 5.019, 23.884], [6.322, 5.015, 23.934], [3.918, 3.272, 21.924], [6.736, 4.988, 18.756], [5.178, 6.766, 23.509], [9.416, 6.751, 19.724], [2.512, 5.017, 22.408], [9.351, 3.194, 19.792], [1.497, 8.504, 18.702], [4.151, 6.797, 19.87], [6.644, 3.266, 22.12], [10.43, 6.766, 23.505], [0.158, 9.886, 17.844], [5.358, 1.518, 20.044], [0.003, 1.557, 19.34], [2.676, 10.163, 18.262], [9.17, 3.265, 21.926], [4.567, 3.274, 16.371], [1.372, 1.264, 17.735], [7.76, 5.016, 22.409], [4.118, 10.357, 19.75], [9.172, 10.264, 21.925], [1.074, 5.016, 23.931], [8.014, 4.962, 20.323], [9.32, 10.239, 19.681], [1.073, 1.515, 23.937], [6.33, 8.517, 23.935], [6.647, 10.265, 22.117], [5.173, 3.266, 23.507], [5.393, 10.438, 18.102], [0.816, 3.26, 17.195], [6.648, 6.767, 22.123], [5.18, 10.264, 23.508], [1.397, 10.266, 22.121], [3.923, 10.263, 21.926], [0.037, 8.579, 20.091], [9.173, 6.767, 21.923], [0.014, 5.017, 14.408], [2.516, 8.517, 22.409], [2.509, 1.516, 22.41], [5.328, 4.988, 20.254], [2.781, 4.952, 20.118], [1.399, 6.768, 22.115], [8.042, 1.486, 20.224], [10.424, 3.265, 23.51], [2.716, 8.471, 20.331], [7.765, 8.516, 22.41], [1.08, 8.514, 23.932], [3.508, 3.407, 14.614], [10.425, 7.781, 14.639], [3.509, 6.955, 14.936], [3.168, 1.926, 16.925], [0.784, 0.948, 15.789], [8.048, 3.319, 18.205], [3.766, 6.46, 12.981], [8.739, 10.46, 14.15], [4.577, 10.241, 15.588], [1.387, 3.025, 15.034], [6.198, 1.963, 16.313], [1.55, 5.133, 18.203], [3.892, 2.911, 12.552], [8.049, 3.772, 15.443], [3.877, 8.359, 12.078], [3.006, 7.123, 18.113], [10.016, 9.66, 15.648], [5.923, 4.968, 16.221], [1.33, 6.552, 12.638], [6.67, 8.516, 18.329]]}, "structure_after_r2SCAN": {"cell_angstrom": [10.5, 10.5, 29.0], "elements": "Si O Si O O O O O O Si O O Si O O O Si O O O Si O O O Si O O O O O Si O Si Si Si Si Si Si O O O O O Si Si O O O Si O O Si O Si Si O O Si O Si O O O O Si O O O O O Si O O Hf O O O O O O O O Hf Hf O Hf O O Hf O O O O O O O O O Hf Hf Hf Hf Hf Hf Hf O Hf O O O O O Hf Hf Hf Hf O O O Hf O O O Hf O O O Hf O O O O O Hf Hf O O O O Hf O Hf O O O O O O O Ho O Ba Ho O Ho Ho Ba O O Ho O O Ho", "tags": "0010100110000100011111110000010100001110001101101101011001100100011011102112212211121121212121122212121112211112112122112222112222121221121212211111111111111111111", "positions_angstrom": [[4.132, 8.754, 5.765], [2.688, 8.373, 5.063], [8.728, 10.276, 12.442], [7.721, 10.191, 6.126], [9.241, 6.516, 12.42], [3.812, 10.216, 6.373], [1.936, 1.716, 5.884], [3.867, 2.604, 10.096], [5.607, 9.58, 10.674], [5.612, 3.394, 6.477], [0.353, 2.418, 7.973], [10.269, 0.332, 6.48], [8.254, 7.881, 8.301], [9.052, 2.823, 10.116], [8.756, 3.938, 7.736], [3.432, 5.638, 8.183], [9.342, 2.672, 8.567], [10.297, 0.052, 11.934], [-0.05, 4.684, 11.03], [6.115, 1.467, 9.772], [1.304, 5.508, 11.234], [6.006, 4.089, 10.464], [7.969, 4.06, 12.185], [1.455, 6.345, 9.853], [0.407, 1.832, 6.435], [3.043, 1.366, 8.153], [9.001, 9.326, 8.283], [4.945, 4.82, 6.054], [0.233, 7.231, 5.385], [0.309, 6.72, 17.666], [9.237, 6.753, 5.823], [3.576, 7.906, 9.584], [8.638, 3.799, 6.109], [2.546, 6.866, 8.808], [3.883, 5.871, 6.628], [1.753, 7.31, 5.911], [10.419, 6.444, 13.622], [6.128, 0.574, 11.15], [3.2, 10.406, 10.337], [9.83, 2.774, 5.608], [2.514, 5.866, 5.733], [5.71, 3.415, 8.081], [10.148, 2.541, 12.462], [0.745, 1.375, 11.942], [7.04, 8.724, 5.907], [5.31, 4.695, 12.819], [1.984, 1.62, 12.944], [8.46, 1.379, 8.089], [5.435, 2.891, 9.558], [7.688, 0.672, 11.58], [4.424, 7.41, 6.653], [8.195, 7.3, 11.479], [5.634, 8.903, 5.103], [6.539, 4.834, 11.8], [9.378, 3.59, 11.486], [9.16, 6.843, 7.446], [8.917, 5.226, 5.396], [2.824, 1.342, 9.734], [8.28, 7.361, 9.835], [3.354, 1.25, 6.584], [6.888, 8.104, 7.429], [6.806, 6.425, 11.643], [7.098, 3.296, 5.812], [4.581, 2.198, 6.073], [8.854, 0.055, 7.239], [1.389, 1.684, 10.442], [5.201, 1.247, 12.29], [1.863, 7.658, 7.53], [8.211, 8.785, 12.063], [2.652, 4.696, 11.586], [4.044, 9.039, 10.699], [8.114, 7.74, 5.16], [9.059, 1.294, 23.314], [6.673, 1.223, 17.955], [8.068, 6.34, 17.705], [6.25, 1.292, 23.364], [9.06, 4.797, 23.311], [8.021, 8.339, 19.607], [1.32, 3.043, 21.552], [3.815, 8.293, 23.315], [5.185, 8.352, 19.405], [10.433, 4.677, 19.26], [4.545, 6.263, 16.138], [10.354, 10.041, 22.94], [5.613, 2.992, 17.893], [4.095, 3.14, 19.281], [3.81, 1.299, 23.31], [3.582, 4.208, 17.317], [7.688, 1.294, 21.841], [8.168, 10.1, 17.415], [3.851, 6.542, 21.355], [5.562, 6.378, 17.916], [9.066, 8.295, 23.314], [5.574, 7.873, 15.787], [2.707, 1.471, 19.327], [3.807, 4.797, 23.315], [6.249, 4.792, 23.365], [3.845, 3.05, 21.355], [6.766, 4.75, 18.164], [5.104, 6.544, 22.94], [9.395, 6.532, 19.188], [2.439, 4.795, 21.839], [9.376, 2.994, 19.241], [1.5, 8.25, 18.183], [4.16, 6.558, 19.353], [6.57, 3.044, 21.551], [10.357, 6.544, 22.936], [0.246, 9.749, 17.535], [5.267, 1.263, 19.513], [-0.027, 1.31, 18.995], [2.764, 9.85, 17.628], [9.096, 3.042, 21.357], [4.589, 3.017, 16.002], [1.443, 1.062, 17.475], [7.687, 4.794, 21.84], [4.134, 10.087, 19.176], [9.099, 10.042, 21.356], [1.001, 4.794, 23.362], [7.981, 4.726, 19.745], [9.336, 9.986, 19.178], [1.0, 1.293, 23.368], [6.256, 8.295, 23.366], [6.574, 10.043, 21.548], [5.1, 3.044, 22.938], [5.473, 10.159, 17.577], [0.852, 3.058, 16.988], [6.575, 6.545, 21.554], [5.107, 10.042, 22.939], [1.323, 10.044, 21.552], [3.85, 10.04, 21.358], [0.03, 8.325, 19.606], [9.1, 6.545, 21.354], [-0.024, 4.944, 14.265], [2.442, 8.295, 21.841], [2.436, 1.294, 21.841], [5.31, 4.761, 19.678], [2.718, 4.814, 19.696], [1.326, 6.546, 21.546], [7.977, 1.226, 19.63], [10.35, 3.042, 22.941], [2.715, 8.256, 19.774], [7.692, 8.294, 21.842], [1.007, 8.292, 23.364], [3.425, 3.533, 14.397], [10.316, 7.764, 14.533], [3.201, 6.526, 14.753], [3.058, 1.669, 16.221], [0.53, 0.882, 15.533], [8.14, 3.068, 17.618], [3.625, 6.394, 12.802], [8.604, 10.6, 13.999], [4.43, 10.026, 15.09], [1.395, 2.809, 14.877], [6.105, 1.671, 15.803], [1.536, 4.935, 17.812], [3.833, 2.939, 12.419], [8.139, 3.163, 14.996], [3.786, 8.426, 12.152], [3.018, 6.819, 17.604], [9.746, 9.648, 15.553], [5.902, 4.694, 15.858], [1.249, 6.534, 12.525], [6.686, 8.266, 17.782]]}, "notes_on_the_results": {"known_limit": "Where our DFT code holds a lanthanide's 4f shell in the core, it uses pslibrary's PAW files with an added f projector. That projector was set by agreement with VASP, so a repeat in VASP isn't wholly independent. "}, "run_times": ["melt and quench of 2 cells with the learned potential PET-MAD, 64 runs (163 atoms): 2,783 to 5,676 s each on 4 vCPUs (AMD EPYC, Intel Xeon).", "r²SCAN relaxation in our DFT code, 128 runs (163 atoms): 131 to 1,271 s each on 16 vCPUs (AMD EPYC, Intel Xeon).", "HSE06 single point in our DFT code, 4 runs (163 atoms): 660 to 1,453 s each on 16 vCPUs (Intel Xeon)."]}